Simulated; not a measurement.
{"formula": "BaSr4Al5Sn", "space_group": "P-6m2", "property": "Mössbauer parameters", "of": {"nucleus": "119Sn"}, "method": {"name": "r²SCAN", "program": "dft", "known_error": "In our tests its isomer shifts missed 27 measured ones by 0.12 mm/s on average, and its splittings were typically a quarter off, and too large for tin(II)."}, "notes": ["The parameters are for atoms at rest. Velocities are for the γ ray of 23.87 keV. The splitting has the sign of eQVzz, for the excited level's tabulated quadrupole moment Q of −132 mb (Stone, IAEA, INDC(NDS)-0833, 2021).", "The isomer shift is against CaSnO₃ or SnO₂, from the density at the nucleus by a straight line that is fitted to the measured shifts of 27 sites. How well it ranks similar crystals hasn't been tested.", "Spin–orbit coupling is left out, which can move the gradients at and beside Sn. In our tests it moved some heavy elements' by next to nothing, and Bi's in Bi₂Se₃ by over half."], "structure": {"cell": {"a": 5.873, "c": 10.981}, "sites": [["Ba", "1a", 0, 0, 0], ["Sr", "2h", "1/3", "2/3", 0.328], ["Sr", "2i", "2/3", "1/3", 0.1964], ["Al", "2g", 0, 0, 0.3129], ["Al", "3k", 0.8265, 0.1735, 0.5], ["Sn", "1c", "1/3", "2/3", 0]], "relaxed_in": "r²SCAN", "starting_structure": "a calculated one from the Open Quantum Materials Database"}, "values": {"sites": {"Sn": {"isomer_shift_mm_per_s": 2.02, "quadrupole_splitting_mm_per_s": -0.46, "Vzz_1e21_V_per_m2": 5.54, "asymmetry": 0, "Vzz_axis": "along c (towards a neighbouring Sr)"}}}, "ground_state": {"method": "r²SCAN", "program": "dft", "energy_above_hull_meV_per_atom": 30, "magnetic_order": "none"}, "notes_on_the_results": {"notes": ["At Sn, a coarser mesh of k-points changes the quadrupole splitting by 0.04 mm/s.", "By Löwdin's projections, Sn's valence shell holds 1.37 s and 3.09 p electrons, of which the p orbital along the axis of Vzz holds 1.01 electrons, and the two across it 1.04 each on average. These counts move charge from anions to cations, so they compare only between sites with like neighbours, and to about 0.03 electron. In our tests an imbalance of under 0.2 electron followed the gradient poorly. In a few test crystals an s electron was worth about +3.6 mm/s of shift, and a p electron −0.4."]}, "run_times": {"this_property": ["r²SCAN single point with electric field gradients (11 atoms, 726 k-points): 13 s on 16 vCPUs (AMD EPYC).", "r²SCAN single point with electric field gradients (11 atoms, 405 k-points): 23 s on 4 vCPUs (AMD EPYC).", "r²SCAN single point (11 atoms, 405 k-points): 33 s on 4 vCPUs (AMD EPYC).", "Together these used 7.2 vCPU-minutes."]}}